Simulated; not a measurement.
{"formula": "AgIn2SbTe2", "space_group": "Cmc2_1", "property": "point defect", "of": {"defect": "Sb on Te's site"}, "method": {"name": "r²SCAN+rVV10 supercell at one k-point, searched from several starting structures in PBEsol, corrected for its size, and set against HSE06's band edges", "program": "VASP 6.6.1, with our DFT code for the band edges and the permittivity, and pydefect 0.10.1 for the correction"}, "notes": ["Charges from +1 to −1 were calculated, in a supercell of 48 atoms whose images lie 10.9 Å apart. There, at one mean-value k-point, away from Γ, VASP relaxed eight defect structures with PBEsol, and then, with r²SCAN+rVV10, the best at each charge that the defect held. A relaxation stops, often at its first step in the second functional, once it is predicted to gain under 4 meV more in the first or 8 meV in the second, and that gain is counted. One that runs out of steps may have up to 50 meV left. The size correction (after Kumagai and Oba) uses a static permittivity of 13.1 to 16.0 by axis, from our DFT code's perturbation theory with r²SCAN. That functional gives this crystal a direct gap of only 0.37 eV, so the permittivity is a rough one, from a coarse k-mesh that avoids the points of high symmetry.", "Only the nearest neighbours are listed, so longer bonds may be left out.", "The remaining notes are on the crystal's structure and ground state.", "r²SCAN+rVV10 puts Cu's and Ag's filled d levels too high, so such a compound's gap is typically 0.6 to 1.1 eV too narrow, and can close."], "caution": "Some of these results are doubtful; see the notes after them.", "values": {"host_band_gap_eV": 0.47, "stable_charges": [0, -1], "transition_levels": [{"charges": "0/-1", "above_valence_band_eV": 0.07, "below_conduction_band_eV": 0.4, "kind": "shallow acceptor"}], "formation_energy_with_fermi_level_at_valence_band_top_eV": {"0": 0.3, "-1": 0.36}, "formation_energy_with_fermi_level_in_mid_gap_eV": 0.13, "growth_for_these_energies": {"favours_the_defect": "most", "chemical_potentials_from_elements_at_0_K_eV": {"Sb": 0.0, "Te": -0.47}, "in_equilibrium_with": ["the phases into which the crystal would decompose, in its place", "solid InTe (structure by analogy)", "solid InSb from the Materials Project"]}, "opposite_growth": {"chemical_potentials_from_elements_at_0_K_eV": {"Sb": 0.0, "Te": -0.42}, "in_equilibrium_with": ["the phases into which the crystal would decompose, in its place", "elemental Ag", "elemental Sb", "solid InTe (structure by analogy)", "solid AgInTe₂ from the Materials Project"], "adds_to_formation_energy_eV": 0.05}}, "structure": {"cell": {"a": 13.727, "b": 7.895, "c": 7.571}, "sites": [["Ag", "4a", 0, 0.1789, 0], ["In", "8b", 0.154, 0.3202, 0.4859], ["Sb", "4a", 0, 0.1376, 0.3532], ["Te", "8b", 0.168, 0.3369, 0.8666]], "relaxed_in": "r²SCAN+rVV10", "starting_structure": "a calculated one from the Alexandria database"}, "ground_state": {"method": "r²SCAN+rVV10", "program": "our DFT code", "energy_above_hull_meV_per_atom": 85, "magnetic_order": "none"}, "notes_on_the_results": {"notes": ["Aligned by the mean electrostatic potential, HSE06's valence-band top lies 0.17 eV below r²SCAN+rVV10's, and its conduction-band bottom 0.07 eV above r²SCAN+rVV10's, whose gap is 0.23 eV with the supercell's settings. These values leave out spin–orbit coupling, which narrows the ground state's gap by 0.08 eV. Unless it is said below, a deep level stays put while those edges move, so its depth changes by that edge's shift.", "The level (0/−1) is shallow: no deeper state of its hole was found by a search that began in PBEsol, and a hydrogen-like model with a calculated band mass of 1 free-electron masses binds it by roughly 0.068 eV.", "At a charge of −1, it has 1 Ag at 2.73 Å and 3 In at 2.77 to 2.81 Å, where Te had 1 Ag at 2.81 Å and 3 In at 2.86 to 2.89 Å.", "These energies put the crystal 85 meV per atom above its competing phases of other formulas, so it is taken as level with them, which narrows the chemical potentials' range or fixes them.", "With the Fermi level at the valence-band top, the formation energy is 0.80 eV at a charge of +1. By these runs that charge is never stable, and in a larger cell the defect may not keep it.", "With the Fermi level less than 0.11 eV below the conduction-band bottom its energy is below zero, so it would form until it had pushed the Fermi level back. No growth is in equilibrium with so unstable a crystal. Its own atoms' chemical potentials are on average 0.08 eV higher than those that are used, and one element's may be many times that, which would shift the formation energies, but not the levels."], "on_the_method": {"known_error": "This sort of defect wasn't checked systematically, but donors' levels deeper than 0.1 eV were 0.4 eV from measured ones on average, and anion vacancies' 0.6 eV; formation energies were 0.5 eV off for Schottky and Frenkel pairs, nearly all in halides, and a like calculation of neutral oxygen vacancies was 0.8 eV off."}}, "run_times": {"this_property": ["Our DFT code, r²SCAN single point, 2 runs (12 atoms): 17 s (3×3×3 k-mesh) and 32 s (96 k-points) on 4 vCPUs (AMD EPYC).", "Our DFT code, r²SCAN single point with band energies (12 atoms, 72 k-points, bands at 76 k-points): 24 s on 16 vCPUs (AMD EPYC).", "Our DFT code, r²SCAN single point with band energies, 5 runs (12 atoms, 72 k-points): from 34 s (bands at 7 k-points) to 37 s (bands at 10 k-points) on 4 vCPUs (AMD EPYC), summing to 2.9 min.", "Our DFT code, HSE06 single point with band energies, 2 runs (12 atoms, 36 k-points): 3.8 min (bands at 4 k-points) and 5.8 min (bands at 3 k-points) on 16 vCPUs (Intel Xeon).", "Our DFT code, HSE06 single point (12 atoms, 36 k-points): 4.2 min on 16 vCPUs (Intel Xeon).", "Our DFT code, r²SCAN single point with band energies (12 atoms, 60 k-points, bands at 4 k-points): 22 s on 4 vCPUs (Intel Xeon).", "Our DFT code, r²SCAN DFPT permittivity and Born charges with their ground state (12 atoms, 3×3×3 k-mesh): 3.1 min on 16 vCPUs (AMD EPYC).", "Our DFT code, r²SCAN DFPT Γ-point phonons with their ground state (12 atoms, 3×3×3 k-mesh): 54 min on 16 vCPUs (Intel Xeon).", "pydefect, finite-size charge corrections, 8 runs: 2 to 3 s each on 4 vCPUs (Intel Xeon), summing to 20 s.", "Its runs, timed or not, include those on the perfect crystal, and any on an element, but not those behind its hull of competing phases."]}}